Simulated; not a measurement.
{"property": "migration barrier of a dopant or an impurity", "host": "SiC", "host_structure": "4H", "guest": "Sn", "defect": "interstitial Sn", "charge": 2, "unpaired_electrons": 0, "choice_of_charge": "A rough first look in r²SCAN tried the charges +4, +2 and 0. This one was taken as the lowest of those over part of the gap. It needn't be the stable one at a given Fermi level.", "definition": "The highest point of the lowest path that was found on which the guest can travel without end in at least one direction, counted from the defect's lowest form (a form is a relaxed local minimum), at a fixed charge and spin. As for diffusion in equilibrium, the path needn't pass through that form, though a guest that starts there has to get out of it first. The guest may take a host atom's site while that atom stays beside it (within 3.3 Å for the lowest form, unless the path has a lower one, and about 4.7 Å on the way, or 0.3 Å more in the larger cell). It leaves out the energy to form the defect, and any trapping at others.", "method": "Plane-wave PAW DFT in our DFT code, on the host's r²SCAN lattice, with the supercell fixed and all atoms free. Forms were relaxed from many starts and joined by climbing-image elastic bands, in r²SCAN at 420 eV, in 96 sites with one mean-value k-point. The search then went on from its low forms and hops in 400 sites with one mean-value k-point. In all it took 208 relaxations and 164 bands in r²SCAN. r²SCAN's barrier is from single points on the deciding structures, at 520 eV with 2×2×2 k-points. HSE06's adds to each of those the change from r²SCAN to HSE06 in the 96-site cell, where both relaxed the forms and the bands. HSE06 had no search of its own. The barrier has no spin polarisation. Single points at 420 eV, with the searches' k-points, then tested the lowest form and the highest saddle against r²SCAN's triplet and, if that lay under 2.5 eV above, against a start with opposite spins. Warnings about magnetism can come from those. A charged cell has a uniform background, and no correction, which would nearly cancel in a barrier. There is no zero-point, thermal, spin–orbit or added dispersion term.", "known_errors": "Against measured barriers of interstitials, r²SCAN missed 13 in covalent semiconductors, mostly silicon, by 0.11 eV on average (at worst 0.75 too low); 5 of H, Li and He in TiO₂, SnO₂ and In₂O₃ by 0.42 eV on average (at worst 1.15 too low); and 10 loosely measured ones, most in nitrides, by 0.43 eV on average (at worst 1.15 too low). HSE06 did about as well. None was of a halogen or in HfO₂, ZrO₂ or Al₂O₃, and a measured barrier can include trapping or be along a harder direction. The search can miss a lower form or path. A second one, with other random starts and twice the effort, moved 3 of 97 barriers by over 0.1 eV. VASP, on the same structures, came within 0.02 eV of 18 r²SCAN barriers of closed-shell defects in hosts with a gap, on average, and 0.11 at worst.", "migration_barrier_eV": {"r2SCAN": 3.59, "HSE06": 3.56}, "r2SCAN_barrier_is_for_travel": "within the (0 0 1) plane", "directions": {"about": "These are r²SCAN's as relaxed, and those by extent count from form A. Directions and planes are in the conventional cell, and stand for their equivalents, which together may span more dimensions than one path does. All but the lowest had a lighter search, and so are upper bounds.", "r2SCAN_barriers_by_extent_of_travel_eV": {"within the (0 0 1) plane": 3.6, "in all three dimensions": 3.65}, "if_it_never_rests_on_a_host_site": {"r2SCAN_barrier_eV": 1.16, "from_a_form_whose_r2SCAN_energy_is_eV": 2.75, "which_is": "Sn between the sites. Nearest to the guest are 1 C at 1.98 Å, 4 C at 2.28 to 2.36 Å and 1 Si at 2.36 Å."}}, "path": {"about": "Structures and energies here are r²SCAN's as relaxed, before the final single points, and energies count from form A. A letter stands for all of a form's copies by symmetry, and a hop may be taken either way. Up to five of the lowest forms are listed, with those on the path. Other atoms than those named may lie well off their sites.", "forms": {"A": {"r2SCAN_energy_eV": 0.0, "is": "Sn 0.3 Å from a site of Si, with a displaced Si atom 2.5 Å from it. Nearest to the guest are 2 C at 2.02 Å, 2 C at 2.22 Å and 1 Si at 2.49 Å."}, "B": {"r2SCAN_energy_eV": 0.03, "is": "Sn on a site of Si, with a displaced Si atom 2.5 Å from it. Nearest to the guest are 4 C at 2.04 to 2.28 Å and 1 Si at 2.46 Å."}, "C": {"r2SCAN_energy_eV": 0.83, "is": "Sn on a site of Si, with a displaced Si atom 3.2 Å from it. Nearest to the guest are 4 C at 2.08 to 2.09 Å."}, "D": {"r2SCAN_energy_eV": 1.21, "is": "Sn on a site of Si, with a displaced Si atom 3.3 Å from it. Nearest to the guest are 4 C at 2.09 to 2.13 Å."}, "E": {"r2SCAN_energy_eV": 1.36, "is": "Sn on a site of Si, with a displaced Si atom 2.6 Å from it. Nearest to the guest are 4 C at 2.04 to 2.21 Å."}, "F": {"r2SCAN_energy_eV": 1.54, "is": "Sn 0.4 Å from a site of Si, with a displaced Si atom 2.5 Å from it. Nearest to the guest are 4 C at 2.01 to 2.26 Å and 1 Si at 2.48 Å."}, "G": {"r2SCAN_energy_eV": 3.36, "is": "Sn between the sites. Nearest to the guest are 1 C at 1.92 Å, 2 Si at 2.33 to 2.36 Å and 2 C at 2.35 Å."}}, "hops": [{"hop": 1, "between": ["G", "A"], "largest_moves": "Si by 1.8 Å and Sn by 1.1 Å", "r2SCAN_energies_along_it_eV": [3.36, 3.25, 3.05, 2.71, 2.16, 1.27, 0.44, 0.01]}, {"hop": 2, "between": ["B", "G"], "largest_moves": "Si by 1.7 Å, Sn by 1.6 Å and Si by 1.1 Å", "r2SCAN_energies_along_it_eV": [0.03, 0.48, 1.49, 2.69, 3.42, 3.6, 3.49, 3.36], "is_the_highest": true}, {"hop": 3, "between": ["B", "F"], "largest_moves": "Si by 1.7 Å and Si by 1.0 Å", "r2SCAN_energies_along_it_eV": [0.03, 1.09, 2.22, 1.98, 1.55]}], "a_sequence_of_hops_that_repeats": [1, 2, 3, 3, 2, 1], "at_the_highest_saddle": "Nearest to the guest are 1 C at 1.90 Å.", "in_HSE06": "Its value is from another path than this one, which comes close in r²SCAN."}, "r2SCAN_as_relaxed_by_sites_in_the_supercell_eV": {"96": 3.62, "400": 3.6, "96, for the larger cell's form and saddle": 3.62}, "structures": {"about": "The cells are the host's r²SCAN ones. The atoms are those within 4.5 Å of the guest, in Å from it, as r²SCAN relaxed them. The saddle needn't lie beside the lowest form.", "space_group": "P6_3mc (186)", "conventional_cell_ang": [[3.078, 0.0, 0.0], [-1.539, 2.665, 0.0], [0.0, 0.0, 10.077]], "supercell_ang": [[15.388, 0.0, 0.0], [-7.694, 13.326, 0.0], [0.0, 0.0, 20.153]], "lowest_form": ["Sn 0.00 0.00 0.00", "C 1.57 -0.91 -0.90", "C -0.21 0.12 2.01", "C -1.90 -0.78 -0.85", "C -0.27 2.04 -0.85", "Si -1.79 1.03 -1.39", "Si 2.96 0.11 -0.18", "Si 1.38 -2.62 -0.18", "Si 1.37 1.03 2.45", "Si -0.21 -1.70 2.45", "Si 1.35 2.83 -0.15", "Si -1.77 -2.59 -0.15", "Si -1.78 1.03 2.43", "Si 1.39 -0.80 -2.77", "C 2.86 0.12 1.72", "C 1.32 -2.54 1.72", "C -0.16 0.09 -3.36", "Si -0.21 1.93 -2.84", "Si -1.78 -0.79 -2.84", "Si -1.77 2.99 -0.05", "Si -3.47 0.03 -0.05", "C 2.85 1.89 -0.80", "C -0.21 -3.41 -0.80", "C 1.32 2.78 1.73", "C -1.75 -2.53 1.73", "C -1.76 2.80 1.77", "C -3.31 0.12 1.77", "C -3.29 1.90 -0.77", "Si 2.87 -1.66 2.36", "Si 2.87 1.90 -2.71", "Si -0.21 -3.43 -2.71", "Si -0.20 3.70 2.39", "Si -3.30 -1.68 2.39", "C 2.89 0.13 -3.35", "C 1.33 -2.57 -3.35"], "highest_saddle": ["Sn 0.00 0.00 0.00", "C 1.43 -0.83 0.92", "Si -1.41 0.80 1.75", "C -0.64 2.26 0.61", "C -2.28 -0.58 0.60", "Si 1.02 -0.60 -2.19", "C 0.93 1.27 -1.94", "C -0.65 -1.45 -1.94", "Si -0.67 2.21 -1.32", "Si -2.25 -0.54 -1.32", "Si 2.66 0.33 1.36", "Si 1.03 -2.48 1.36", "C -2.18 1.25 -1.90", "C 2.47 2.08 0.64", "C -0.58 -3.19 0.64", "C -0.63 0.35 3.30", "Si 0.95 3.02 1.29", "Si -2.15 -2.34 1.29", "Si 2.50 2.12 -1.24", "Si -0.59 -3.24 -1.25", "C 2.57 -1.49 -1.97", "Si 0.97 -0.57 3.76", "Si -2.21 3.07 1.26", "Si -3.78 0.36 1.26", "C 2.53 0.36 3.22", "C 0.95 -2.39 3.22", "Si 0.93 1.34 -3.86", "Si -0.70 -1.49 -3.86", "C 4.13 -0.56 0.63", "C 2.54 -3.31 0.63", "Si 4.05 -0.55 -1.24", "Si 2.49 -3.25 -1.25", "C -3.73 2.14 0.61", "C 0.95 -0.56 -4.28", "C -0.62 3.94 -1.91", "C -3.73 -1.45 -1.91", "C 0.94 2.99 3.18", "Si -0.59 2.16 3.88", "Si -3.73 2.14 -1.27", "C -2.13 -2.33 3.18", "Si -2.17 -0.58 3.88"]}, "warnings_in_any_run_including_those_set_aside": {"cutoff_below_recommended": "The cutoff of 420 eV is below the recommended 500 eV.", "neb_end_point": "The last end point is at least 0.444 eV higher than another geometry on the same side of the energy maximum, so the barrier from this end point is underestimated.", "lost_moment": "An atom or the cell lost its initial magnetic moment.", "barrier_in_doubt": "The path is highest at an end point, so it has no barrier, to the accuracy of force_tolerance.", "gap_may_close": "The band gap may be spurious or overestimated because this calculation uses exact exchange with too few k-points."}, "run_times": ["a first look at one charge, with several r²SCAN relaxations side by side, in our DFT code (97 atoms): 150 s on 16 vCPUs (AMD EPYC).", "a stretch of the search, which is many r²SCAN relaxations and elastic bands, in our DFT code, 9 runs (97 to 401 atoms): 122 to 6,842 s each on 16 vCPUs (AMD EPYC).", "r²SCAN single point, in our DFT code, 2 runs (97 atoms): 13 to 15 s each on 16 vCPUs (AMD EPYC).", "r²SCAN single point, at the higher cutoff and on the finer mesh, in our DFT code, 5 runs (401 atoms): 300 to 474 s each on 16 vCPUs (AMD EPYC, Intel Xeon).", "relaxations in r²SCAN and then in HSE06, in our DFT code, 2 runs (97 atoms): 58 to 73 s each on 16 vCPUs (AMD EPYC).", "elastic bands in r²SCAN and then in HSE06, with their ends' relaxations, in our DFT code, 3 runs (97 atoms): 373 to 530 s each on 16 vCPUs (AMD EPYC, Intel Xeon).", "HSE06 single point, in our DFT code (97 atoms): 29 s on 16 vCPUs (AMD EPYC).", "r²SCAN single points that test a closed shell against spin-polarised states, in our DFT code (401 atoms): 955 s on 16 vCPUs (AMD EPYC).", "r²SCAN and HSE06 single points that test a closed shell against spin-polarised states, in our DFT code, 2 runs (97 atoms): 213 to 272 s each on 16 vCPUs (AMD EPYC)."]}